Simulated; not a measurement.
{"formula": "SiC", "space_group": "F-43m", "property": "point defect", "of": {"defect": "interstitial Cu"}, "method": {"name": "r²SCAN supercell at one k-point, searched from several starting structures in PBEsol, corrected for its size, and set against HSE06's band edges, with the energies of the states that are stable or nearly so from a larger supercell of 144 atoms", "program": "VASP 6.6.1, with our DFT code for the band edges and the permittivity, and pydefect 0.10.1 for the correction", "known_error": "Twenty-nine levels of Ti to Cu, nearly all in tetrahedral semiconductors, were 0.2 eV from measured ones on average, but both in gaps of over 3.5 eV were 0.8 too high; formation energies were 0.5 eV off for Schottky and Frenkel pairs, nearly all in halides, and a like calculation of neutral oxygen vacancies was 0.8 eV off; those tests had no larger supercell."}, "notes": ["Where Cu has a partly filled d or f shell, its levels are less sure, since r²SCAN misplaces such a shell.", "Only its likeliest places were calculated, so a lower one may have been missed. Only the nearest neighbours are listed, so longer bonds may be left out.", "The remaining notes are on the crystal's structure and ground state.", "The gap in r²SCAN is typically 20 to 30% too narrow, by our tests."], "caution": "Some of these results are doubtful; see the notes after them.", "values": {"host_band_gap_eV": 2.23, "stable_charges": [1, 0], "transition_levels": [{"charges": "+1/0", "above_valence_band_eV": 2.19, "below_conduction_band_eV": 0.04, "kind": "shallow donor"}], "formation_energy_with_fermi_level_at_valence_band_top_eV": {"+1": 3.15, "0": 5.33}, "formation_energy_with_fermi_level_in_mid_gap_eV": 4.26, "growth_for_these_energies": {"favours_the_defect": "most", "chemical_potentials_from_elements_at_0_K_eV": {"Cu": 0.0}, "in_equilibrium_with": ["elemental Cu"]}}, "structure": {"cell": {"a": 4.356}, "sites": [["Si", "4a", 0, 0, 0], ["C", "4c", 0.25, 0.25, 0.25]], "relaxed_in": "r²SCAN", "starting_structure": "a measured one from the Crystallography Open Database"}, "ground_state": {"method": "r²SCAN", "program": "our DFT code", "energy_above_hull_meV_per_atom": 0, "magnetic_order": "none"}, "notes_on_the_results": {"notes": ["Charges from +3 to −1 were calculated, in a supercell of 72 atoms whose images lie 9.7 Å apart. There, at one mean-value k-point, away from Γ, VASP relaxed 16 defect structures with PBEsol, and then, with r²SCAN, the best at each charge that the defect held. A relaxation stops, often at its first step in the second functional, once it is predicted to gain under 4 meV more in the first or 8 meV in the second, and that gain is counted. One that runs out of steps may have up to 50 meV left. The size correction (after Kumagai and Oba) uses a static permittivity of 9.8.", "Aligned by the mean electrostatic potential, HSE06's valence-band top lies 0.50 eV below r²SCAN's, and its conduction-band bottom 0.01 eV above r²SCAN's, whose gap is 1.72 eV with the supercell's settings. Unless it is said below, a deep level stays put while those edges move, so its depth changes by that edge's shift.", "With r²SCAN, VASP also relaxed the states that are stable or nearly so in a larger supercell, of 144 atoms whose images lie 12.7 Å apart, and corrected them likewise. That changed their energies by −0.03 eV at +1. The results include those changes, while the structures and any other state's energy are the first cell's. Counting from the valence-band top, the first cell alone gave (+1/0) shallow, about 0.042 eV from the conduction-band bottom by a hydrogen-like model.", "The level (+1/0) is shallow: no deeper state of its electron was found by a search that began in PBEsol, and a hydrogen-like model with a calculated band mass of 0.29 free-electron masses binds it by roughly 0.042 eV.", "At a charge of +1, it has 4 C at 1.96 Å and 6 Si at 2.30 Å.", "These numbers aren't settled, and are only for information. With the Fermi level at the valence-band top, the formation energy came out at 5.25 eV at a charge of +2.", "With the Fermi level at the valence-band top, the formation energy is 6.08 eV at a charge of +3. By these runs that charge is never stable, and in a larger cell the defect may not keep it.", "The functionals r²SCAN, HSE06 and DD-RSH-CAM agree that this defect can turn positive (a donor level), and that it is stable at a charge of +1 and 0. A level counts here however deep it is, and needn't dope the crystal. The one level that can be compared is (+1/0): r²SCAN, HSE06 and DD-RSH-CAM make it shallow by the same hydrogen-like model, and differ by under 1% of the gap. These results aren't independent: each hybrid starts from r²SCAN's structures and spins and tries no other charge, and r²SCAN takes HSE06's band edges.", "Across a series of dopants between the atoms in this crystal, r²SCAN, HSE06 and DD-RSH-CAM agree on the trend of the levels that all three give as values. Among 9 dopants, 35 pairs of those levels have the same charges and lie at least 5% of the gap apart in some functional, and all three put 35 of these pairs in the same order. That leaves out any level that one of them doesn't settle, on which they may agree less. On whether a dopant can turn positive, negative, both or neither anywhere in the gap, they agree for 9 of the 9 whose stable charges all three give."]}, "run_times": {"this_property": ["Our DFT code, r²SCAN single point (2 atoms, 432 k-points): 3 s on 4 vCPUs (AMD EPYC).", "Our DFT code, HSE06 single point with band energies (2 atoms, 432 k-points, bands at 1 k-point): 4 s on 16 vCPUs (AMD EPYC).", "Our DFT code, r²SCAN single point with band energies (2 atoms, 10×10×10 k-mesh, bands at 4 k-points): 3 s on 4 vCPUs (AMD EPYC).", "Our DFT code, r²SCAN DFPT Γ-point phonons, permittivity and Born charges with their ground state (2 atoms, 432 k-points, further k-points of its own for the field's response): 5 s on 4 vCPUs (AMD EPYC).", "pydefect, finite-size charge corrections, 19 runs: 2 to 3 s each on 4 vCPUs (AMD EPYC), summing to 39 s.", "Its runs, timed or not, include those on the perfect crystal, and any on an element, but not those behind its hull of competing phases."]}}